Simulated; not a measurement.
{"formula": "Ag2HgSiSe3S", "space_group": "Cm", "property": "Pockels effect", "method": {"name": "r²SCAN perturbation theory for χ⁽²⁾, the Raman tensors and the Born charges, and r²SCAN+rVV10 finite displacements for the vibrations at Γ, in a clamped cell at 0 K and at low optical frequency", "program": "The DFT code, with our own scripts for combining those by Veithen, Gonze and Ghosez's formula", "known_error": "In our tests on three crystals whose gaps in r²SCAN are under 1.5 eV, CdSe's r was 0.9 times the measured one, GaAs's 1.4 times, and CuCl's had the wrong sign."}, "notes": ["r is in Voigt's notation, with x along a, y along b and z normal to both. Symmetry gives the entries that aren't listed, and all change sign in the inverted crystal.", "Each largest value is over all polarisations of the light and directions of the field. The field's sense, which isn't given, is the one that makes r positive, and its parts' signs follow that.", "A field E changes the refractive index n by −n³rE/2.", "The electrons' and the ions' parts are given for the six largest entries only.", "The tests that give the known error had no compound of Hg.", "The values leave out spin–orbit coupling.", "The remaining notes are on the crystal's structure and ground state.", "r²SCAN+rVV10 puts Cu's and Ag's filled d levels too high, so such a compound's gap is typically 0.6 to 1.1 eV too narrow, and can close."], "caution": "The crystal's structure or ground state is in some doubt; see the notes after the results.", "structure": {"cell": {"a": 8.233, "b": 8.092, "c": 7.083, "beta": 124.71}, "sites": [["Ag", "4b", 0, 0.2216, 0], ["Hg", "2a", 0.5828, 0, 0.5001], ["Si", "2a", 1.0372, 0, 0.4786], ["Se", "2a", 0.6978, 0, 0.2221], ["Se", "4b", 0.1248, 0.2211, 0.7218], ["S", "2a", 0.1646, 0, 0.2918]], "relaxed_in": "r²SCAN+rVV10", "starting_structure": "a calculated one from the Open Quantum Materials Database"}, "values": {"largest_r_pm_per_V": 19.5, "largest_n3r_pm_per_V": 403, "largest_n3r_over_the_permittivity_along_the_field_pm_per_V": 32.3, "of_the_largest_r": {"light_polarised": "at θ = 55° from z and φ = 0° from x", "field": "at θ = 59° from z and φ = 0° from x", "electrons_part_pm_per_V": 8.51, "ions_part_pm_per_V": 11.0, "clamped_permittivity_along_the_field": 12.8, "vibrations_that_give_most": [{"frequency_cm-1": 31, "part_pm_per_V": 6.52, "kinetic_energy": "57% on Hg, 28% on Ag and 14% on Se"}, {"frequency_cm-1": 45, "part_pm_per_V": 1.98, "kinetic_energy": "54% on Hg, 21% on Ag and 17% on Se"}, {"frequency_cm-1": 110, "part_pm_per_V": 1.85, "kinetic_energy": "35% on Se, 27% on Ag, 14% on Hg and 14% on S"}]}, "of_the_largest_n3r_over_the_permittivity": {"light_polarised": "at θ = 57° from z and φ = 0° from x", "field": "at θ = 44° from z and φ = 0° from x", "refractive_index": 2.745, "r_pm_per_V": 18.9, "electrons_part_pm_per_V": 8.52, "ions_part_pm_per_V": 10.3, "clamped_permittivity_along_the_field": 12.1, "vibrations_that_give_most": [{"frequency_cm-1": 31, "part_pm_per_V": 6.16, "kinetic_energy": "57% on Hg, 28% on Ag and 14% on Se"}, {"frequency_cm-1": 45, "part_pm_per_V": 2.19, "kinetic_energy": "54% on Hg, 21% on Ag and 17% on Se"}]}, "r_pm_per_V": {"r11": 10.7, "r51": 7.84, "r13": 7.16, "r31": 6.5, "r53": 5.24, "r23": -3.61, "r33": 1.3, "r62": -0.94, "r42": -0.75, "r21": -0.11}, "electrons_parts_pm_per_V": {"r11": 4.12, "r51": 2.34, "r13": 2.29, "r31": 4.46, "r53": 4.32, "r23": -1.56}, "ions_parts_pm_per_V": {"r11": 6.54, "r51": 5.5, "r13": 4.87, "r31": 2.04, "r53": 0.93, "r23": -2.05}, "refractive_indices_for_light_polarised": {"at θ = 33° from z and φ = 0° from x": 2.732, "at θ = 57° from z and φ = 180° from x": 2.811, "along b": 2.994}}, "ground_state": {"method": "r²SCAN+rVV10", "program": "dft", "energy_above_hull_meV_per_atom": 42, "magnetic_order": "none"}, "notes_on_the_results": {"notes": ["The electrons' response keeps r²SCAN's own gap, which is about 0.7 eV on its k-mesh, though a mesh can miss the band edges. The cell is clamped, as above its acoustic resonances, so the part that a piezoelectric strain adds is left out.", "The product n³r is largest for about the same light and field as r.", "The remaining notes are on the crystal's structure and ground state.", "The crystal's relaxation moved far from the starting structure."]}, "run_times": {"this_property": ["r²SCAN DFPT Raman tensors and χ⁽²⁾ with their ground state (8 atoms, 4×4×4 k-mesh, 567-point k-mesh for the density and further k-points of its own for the field's response): 25 min on 16 vCPUs (AMD EPYC).", "r²SCAN+rVV10 finite-difference Γ-point phonons with their ground state, 2 runs (8 atoms): 3.0 min (200 k-points) and 11 min (800 k-points) on 16 vCPUs (AMD EPYC).", "r²SCAN DFPT permittivity and Born charges with their ground state (8 atoms, 200 k-points, further k-points of its own for the field's response): 2.5 min on 16 vCPUs (Intel Xeon).", "Together these used 11 vCPU-hours."]}}